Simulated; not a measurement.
{"formula": "Sr2Pd4ZnAs3", "space_group": "P-4m2", "property": "Bader charges", "method": {"name": "r²SCAN, with Bader's analysis of the density", "program": "our DFT code", "known_error": "In our tests on over 100 crystals, our DFT code's and VASP's mean charges of an element differed by 0.01 e in the median, and by about 0.3 e at most, in perchlorates, where our DFT code's match a calculation with all the electrons."}, "notes": ["Sites are numbered by element in the order of the structure's list, and are given only where an element's atoms differ by 0.05 e or more.", "A Bader charge is not an oxidation state: in a salt it's usually smaller, and in an alloy it also counts how the atoms share the space.", "Our own script averages the atoms' charges, and gives any maximum of the density on a bond between two like atoms of a non-metal or metalloid to those atoms.", "Electrons between the atoms, as in an electride, count as an atom's unless the density has a maximum there."], "values": {"mean_charges_e": {"Sr": 1.42, "Pd": -0.47, "Zn": 0.32, "As": -0.42}, "charges_of_unlike_sites_e": {"Pd1": -0.31, "Pd2": -0.32, "Pd3": -0.63}, "mean_basin_volumes_Å3": {"Sr": 18.1, "Pd": 20.5, "Zn": 15.1, "As": 21.2}}, "structure": {"cell": {"a": 4.392, "c": 10.203}, "sites": [["Sr", "2g", 0, 0.5, 0.2476], ["Pd", "1a", 0, 0, 0], ["Pd", "1b", 0.5, 0.5, 0], ["Pd", "2g", 0, 0.5, 0.6227], ["Zn", "1c", 0.5, 0.5, 0.5], ["As", "1d", 0, 0, 0.5], ["As", "2g", 0, 0.5, 0.8687]], "relaxed_in": "r²SCAN", "starting_structure": "a calculated one from the Alexandria database"}, "ground_state": {"method": "r²SCAN", "program": "our DFT code", "energy_above_hull_meV_per_atom": 67, "magnetic_order": "none"}, "run_times": {"this_property": ["Our DFT code, r²SCAN single point with Bader charges (10 atoms, 432 k-points): 56 s on 4 vCPUs (AMD EPYC)."]}}